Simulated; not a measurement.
{"formula": "MgZn3O4", "space_group": "Cm", "property": "point defect", "of": {"defect": "Li on Zn's site", "site": ["Zn", "2a", 0.2474, 0, 0.9094]}, "method": {"name": "HSE06 supercell at one k-point, with the atoms held where r²SCAN left them after a search in PBEsol, and corrected for its size", "program": "VASP 6.6.1, with our DFT code for the band gap and the permittivities, and pydefect 0.10.1 for the correction", "known_error": "Only two deep acceptors' levels were checked, which were 0.06 and 0.13 eV deeper than measured; it binds localised holes less deeply than our study in r²SCAN, by up to 2 eV in the widest gaps."}, "notes": ["Only the nearest neighbours are listed, so longer bonds may be left out.", "The remaining notes are on the crystal's structure and ground state.", "The gap of an oxide of Zn, Cd, In or tetravalent Sn in r²SCAN is often half the real one."], "caution": "Some of these results are doubtful; see the notes after them.", "structure": {"cell": {"a": 11.784, "b": 3.25, "c": 5.609, "beta": 118.43}, "sites": [["Mg", "2a", 0, 0, 0], ["Zn", "2a", 0.2474, 0, 0.9094], ["Zn", "2a", 0.4985, 0, 0.495], ["Zn", "2a", 0.7481, 0, 0.4147], ["O", "2a", 0.0565, 0, 0.7219], ["O", "2a", 0.3064, 0, 0.3042], ["O", "2a", 0.5571, 0, 0.2204], ["O", "2a", 0.8096, 0, 0.8084]], "relaxed_in": "r²SCAN", "starting_structure": "a calculated one from the Materials Project"}, "values": {"host_band_gap_eV": 3.08, "stable_charges": [0, -1], "further_charges_may_be_stable": true, "transition_levels": [{"charges": "0/-1", "above_valence_band_eV": null, "below_conduction_band_eV": null}]}, "ground_state": {"method": "r²SCAN", "program": "our DFT code", "energy_above_hull_meV_per_atom": 25, "magnetic_order": "none"}, "notes_on_the_results": {"notes": ["Charges from +1 to −1 were calculated, in a supercell of 72 atoms whose images lie 9.8 Å apart. There, at one mean-value k-point, away from Γ, VASP relaxed ten defect structures with PBEsol, and then, with r²SCAN, the best at each charge that the defect held. A relaxation stops, often at its first step in the second functional, once it is predicted to gain under 4 meV more in the first or 8 meV in the second, and that gain is counted. One that runs out of steps may have up to 50 meV left. The size correction (after Kumagai and Oba) uses a static permittivity of 7.6 to 8.6 by axis. Of three sites it is on the one that is lowest at a charge of −1, by 0.00 and 0.03 eV in PBEsol. Its other charges were started only there, and on another site its levels may differ.", "VASP then ran HSE06 on two of the defect's structures and on the perfect cell, with the atoms held. Those are the states that were stable in r²SCAN or might become so, and the hybrid hasn't tested any other charge. The valence-band top is the perfect cell's highest level, moved by r²SCAN's step from its k-point to the true top, and the gap of 3.1 eV is HSE06's by our DFT code.", "As the Fermi level rises through the gap, the defect's charge goes from 0 to −1. (0/−1) isn't settled: at a charge of 0, the study in r²SCAN, with self-interaction taken out, traps its hole, and the hybrid binds it less than that study does, and by under 0.6 eV if at all, on a structure from that study. It isn't known whether the defect can turn positive.", "Counting from the valence-band top, the study from r²SCAN's energies, in the same gap, has (0/−1) at 0.69 eV. That study's energy at a charge of 0 isn't plain r²SCAN's, whose self-interaction tends to spread a carrier. The trapped hole's energy is taken from its orbital, as calculated in the same structure without that carrier.", "At a charge of −1, it has 4 O at 1.98 Å, where Zn had 4 O at 1.98 Å.", "With self-interaction taken out, the study in r²SCAN traps a hole 0.69 eV from the valence-band top, at a charge of 0. Methods can differ by half an eV or more on such a carrier, even on one structure.", "These further numbers aren't settled. A state at a charge of 0 isn't counted, since a carrier is bound less than in r²SCAN with its self-interaction taken out. If it is counted, then by HSE06's own states, at 0 and −1, (0/−1) lies 0.37 eV above the valence-band top.", "No starting structure put a second hole into the first one's distortion, so a state with two may lie lower than any here, which would deepen its level or add one.", "HSE06 often makes so wide a gap too narrow, by a few tenths of an eV or, in the widest, by over 2 eV, so levels may lie further from one edge or both than is given, and one just inside the true gap may be missed."]}, "run_times": {"this_property": ["Our DFT code, r²SCAN single point (8 atoms, 96 k-points): 5 s on 4 vCPUs (AMD EPYC 9R45).", "Our DFT code, HSE06 single point with band energies (8 atoms, 108 k-points, bands at 1 k-point): 26 s on 16 vCPUs (AMD EPYC).", "Our DFT code, r²SCAN single point with band energies (8 atoms, 225 k-points, bands at 4 k-points): 7 s on 4 vCPUs (Intel Xeon 6975P-C).", "Our DFT code, r²SCAN DFPT Γ-point phonons, permittivity and Born charges with their ground state (8 atoms, 160 k-points, further k-points of its own for the field's response): 1.8 min on 4 vCPUs (AMD EPYC 9R45).", "pydefect, finite-size charge corrections, 13 runs: 2 to 4 s each on 4 vCPUs (AMD EPYC), summing to 37 s.", "Its runs, timed or not, include those on the perfect crystal, and the semilocal search for the defect's structures."]}}